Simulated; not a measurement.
{"series": "The open step along [11-2] on Pt(111)", "what_changes": "the terraces' width", "about": "These values are gathered from the members' own records, and the series may have further members that aren't given here. A pair of members is compared in the methods that have both. The methods disagree on it if two put it in opposite orders, each by more than any stated margin, and it's otherwise too close to tell if one is within that margin. Signs are counted likewise. A percentage is null where the mean size is within the margin. Agreement between methods doesn't show that they're right.", "quantities": [{"quantity": "the step's energy, in meV/Å", "methods_and_checks": ["Single points in VASP on PBEsol's structures, each stretched to the method's own bulk lattice, at 0 K and with no reconstruction. The slabs are about 18 Å thick, with 0.3 eV of smearing. The method missed our check against 13 measured step energies: r²SCAN+rVV10 was within 20% on Cu, Ag, Pt and Pb, but far off on TiN(111) and Nb(110). Its dipoles were 28% and 76% under two measured ones."], "members": [{"member": "5.5 Å, on (132)", "r²SCAN+rVV10": 180.3, "PBEsol": 186.9, "RPBE": 134.2, "LDA": 198.6}, {"member": "8.3 Å, on (243)", "r²SCAN+rVV10": 157.0, "PBEsol": 167.0, "RPBE": 114.4, "LDA": 178.1}, {"member": "11.1 Å, on (354)", "r²SCAN+rVV10": 139.8, "PBEsol": 152.1, "RPBE": 100.4, "LDA": 162.8}, {"member": "13.8 Å, on (465)", "note": "In r²SCAN+rVV10, spin lowers the thinner slab by 10 meV for each period of step, so that method's values, which are without spin, aren't of its lowest state. The other methods weren't tried with spin.", "r²SCAN+rVV10": 135.0, "PBEsol": 147.5, "RPBE": 96.3, "LDA": 158.2}], "agreement": {"margin": 3.0, "all methods": {"on_each_member's_sign": {"agree": 4, "disagree": 0}, "on_each_pair's_order": {"agree": 6, "disagree": 0}}, "PBEsol against r²SCAN+rVV10": {"on_each_member's_sign": {"agree": 4, "disagree": 0}, "on_each_pair's_order": {"agree": 6, "disagree": 0}, "mean_difference": 10.3, "mean_absolute_difference_as_percent_of_the_mean_size": 6.8, "mean_absolute_difference_in_changes_between_members_as_percent_of_their_mean_size": 13.1}, "RPBE against r²SCAN+rVV10": {"on_each_member's_sign": {"agree": 4, "disagree": 0}, "on_each_pair's_order": {"agree": 6, "disagree": 0}, "mean_difference": -41.7, "mean_absolute_difference_as_percent_of_the_mean_size": 27.3, "mean_absolute_difference_in_changes_between_members_as_percent_of_their_mean_size": 16.6}, "LDA against r²SCAN+rVV10": {"on_each_member's_sign": {"agree": 4, "disagree": 0}, "on_each_pair's_order": {"agree": 6, "disagree": 0}, "mean_difference": 21.4, "mean_absolute_difference_as_percent_of_the_mean_size": 14.0, "mean_absolute_difference_in_changes_between_members_as_percent_of_their_mean_size": 10.8}}}, {"quantity": "the step's dipole, in debye for each period", "methods_and_checks": ["Single points in VASP on PBEsol's structures, each stretched to the method's own bulk lattice, at 0 K and with no reconstruction. The slabs are about 18 Å thick, with 0.3 eV of smearing. The method missed our check against 13 measured step energies: r²SCAN+rVV10 was within 20% on Cu, Ag, Pt and Pb, but far off on TiN(111) and Nb(110). Its dipoles were 28% and 76% under two measured ones."], "members": [{"member": "5.5 Å, on (132)", "r²SCAN+rVV10": 0.259, "PBEsol": 0.247, "RPBE": 0.235, "LDA": 0.239}, {"member": "8.3 Å, on (243)", "r²SCAN+rVV10": 0.266, "PBEsol": 0.258, "RPBE": 0.238, "LDA": 0.251}, {"member": "11.1 Å, on (354)", "r²SCAN+rVV10": 0.285, "PBEsol": 0.275, "RPBE": 0.249, "LDA": 0.271}, {"member": "13.8 Å, on (465)", "note": "In r²SCAN+rVV10, spin lowers the thinner slab by 10 meV for each period of step, so that method's values, which are without spin, aren't of its lowest state. The other methods weren't tried with spin.", "r²SCAN+rVV10": 0.302, "PBEsol": 0.286, "RPBE": 0.26, "LDA": 0.28}], "agreement": {"margin": 0.02, "all methods": {"on_each_member's_sign": {"agree": 4, "disagree": 0}, "on_each_pair's_order": {"agree": 2, "disagree": 0, "too_close_to_tell": 4}}, "PBEsol against r²SCAN+rVV10": {"on_each_member's_sign": {"agree": 4, "disagree": 0}, "on_each_pair's_order": {"agree": 3, "disagree": 0, "too_close_to_tell": 3}, "mean_difference": -0.0115, "mean_absolute_difference_as_percent_of_the_mean_size": 4.1, "mean_absolute_difference_in_changes_between_members_as_percent_of_their_mean_size": 17.6}, "RPBE against r²SCAN+rVV10": {"on_each_member's_sign": {"agree": 4, "disagree": 0}, "on_each_pair's_order": {"agree": 2, "disagree": 0, "too_close_to_tell": 4}, "mean_difference": -0.0325, "mean_absolute_difference_as_percent_of_the_mean_size": 11.7, "mean_absolute_difference_in_changes_between_members_as_percent_of_their_mean_size": 41.9}, "LDA against r²SCAN+rVV10": {"on_each_member's_sign": {"agree": 4, "disagree": 0}, "on_each_pair's_order": {"agree": 3, "disagree": 0, "too_close_to_tell": 3}, "mean_difference": -0.0177, "mean_absolute_difference_as_percent_of_the_mean_size": 6.4, "mean_absolute_difference_in_changes_between_members_as_percent_of_their_mean_size": 19.6}}}]}